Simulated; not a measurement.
{"formula": "Ca2Rh3IrSi4", "space_group": "P-4m2", "property": "Mössbauer parameters", "of": {"nucleus": "193Ir"}, "method": {"name": "r²SCAN", "program": "dft", "known_error": "These runs use's own PAW data, which differ from the ground state's."}, "notes": ["Spin–orbit coupling is left out, which can move the gradients at and beside Ir. In our tests it moved some heavy elements' by next to nothing, and Bi's in Bi₂Se₃ by over half.", "The line was fitted to shifts from −2.26 to +0.26 mm/s, so one outside that range may be further off."], "structure": {"cell": {"a": 4.101, "c": 9.887}, "sites": [["Ca", "2g", 0, 0.5, 0.2516], ["Rh", "1a", 0, 0, 0], ["Rh", "2g", 0, 0.5, 0.6275], ["Ir", "1b", 0.5, 0.5, 0], ["Si", "1c", 0.5, 0.5, 0.5], ["Si", "1d", 0, 0, 0.5], ["Si", "2g", 0, 0.5, 0.8745]], "relaxed_in": "r²SCAN", "starting_structure": "a calculated one from the Alexandria database"}, "values": {"sites": {"Ir": {"isomer_shift_mm_per_s": 0.28, "quadrupole_splitting_mm_per_s": 2.79, "Vzz_1e21_V_per_m2": 18.1, "asymmetry": 0, "Vzz_axis": "along c"}}}, "ground_state": {"method": "r²SCAN", "program": "dft", "energy_above_hull_meV_per_atom": 82, "magnetic_order": "none"}, "notes_on_the_results": {"notes": ["The parameters are for atoms at rest. Velocities are for the γ ray of 73 keV. The splitting has the sign of eQVzz, for the ground level's tabulated quadrupole moment Q of +751 mb (Stone, IAEA, INDC(NDS)-0833, 2021).", "By Löwdin's projections in the DFT code, Ir's d orbitals hold 8.13 electrons, and dxy + dx²−y² − (dxz + dyz)/2 − dz² is −0.21, with z along the axis of Vzz. These counts move charge from anions to cations, so they compare only between sites with like neighbours, and to about 0.03 electron. A positive imbalance makes Vzz more positive, but uneven p orbitals, which aren't counted, often outweigh it.", "The isomer shift is against Ir metal, from the density at the nucleus by a straight line that is fitted to the measured shifts of 7 sites. So few sites make the known error itself unsure, and five of them are complex ions, which we calculated in salts of our own choice."]}, "run_times": {"this_property": ["r²SCAN single point with electric field gradients (10 atoms, 2,352 k-points): 66 s on 4 vCPUs (Intel Xeon).", "r²SCAN single point with electric field gradients on a coarser k-mesh as a check (10 atoms, 1,152 k-points): 73 s on 4 vCPUs (Intel Xeon).", "r²SCAN single point (10 atoms, 576 k-points): 22 s on 4 vCPUs (AMD EPYC).", "Together these used 11 vCPU-minutes."]}}